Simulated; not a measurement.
{"formula": "Na3LiCe2S6", "space_group": "C2/m", "property": "refractive index and optical absorption", "method": {"name": "r²SCAN by independent particles, moved to HSE06's gap, without excitons, local fields, phonons or spin–orbit coupling", "program": "dft", "known_error": "In our tests on 54 crystals with direct gaps over 1.2 eV, it missed the refractive index measured below the gap by 3% on average, while Abbe numbers were about a quarter too high, and absorption near the edge was often only half the measured."}, "notes": ["r²SCAN misplaces the f levels of Ce, so the transitions from or to them are unreliable.", "The onsets share the error of HSE06's gap. In our three tests on gaps that end in an empty f level, HSE06 without spin–orbit coupling lay 0 to 1.1 eV above the measured optical gap.", "Coordinates of k are in the reciprocal axes of the conventional cell.", "The remaining notes are on the crystal's structure and ground state.", "r²SCAN leaves the 4f electron of trivalent Ce at the Fermi level, which can make an insulator a metal. A partly filled 4f shell has several states in r²SCAN, and a calculation can end in one that is up to 0.1 eV per atom above the lowest.", "The gap in r²SCAN is typically 20 to 30% too narrow, by our tests."], "caution": "Some of these results are doubtful; see the notes after them.", "structure": {"cell": {"a": 6.946, "b": 12.021, "c": 6.938, "beta": 109.46}, "sites": [["Na", "2a", 0, 0, 0], ["Na", "4g", 0, 0.3383, 0], ["Li", "2d", 0, 0.5, 0.5], ["Ce", "4h", 0, 0.1671, 0.5], ["S", "4i", 0.2331, 0, 0.7284], ["S", "8j", 0.2477, 0.3284, 0.7278]], "relaxed_in": "r²SCAN", "starting_structure": "a calculated one from the Alexandria database"}, "values": {"refractive_index_at_long_wavelengths": 2.36, "electronic_permittivity": 5.55, "refractive_index_at_589_nm": 2.64, "refractive_index_at_589_nm_by_polarisation": {"perpendicular to the ab plane": 2.43, "along b": 2.73, "along a": 2.75}, "birefringence_at_long_wavelengths": 0.189, "birefringence_at_589_nm": 0.313, "abbe_number": null, "onset_of_direct_absorption_at_1_per_μm_eV": 2.57, "onset_above_band_gap_eV": 0.12, "onset_of_direct_absorption_at_10_per_μm_eV": 2.67, "direct_absorption_at_589_nm_per_μm": 0, "efficiency_of_an_ideal_solar_cell_0.5_μm_thick_by_direct_absorption_percent": 10.7}, "ground_state": {"method": "r²SCAN", "program": "dft", "energy_above_hull_meV_per_atom": 8, "magnetic_order": "none"}, "notes_on_the_results": {"notes": ["Every transition is moved up by 1.00 eV, which makes the least direct gap 2.53 eV, as in HSE06. The band gap in HSE06 is 2.45 eV, and without phonons nothing is absorbed between the two.", "The transition across r²SCAN's least direct gap, at a point near k = (0.37, 0.38, 0.37), is forbidden or nearly so: its Kane energy 2|p|²/m is under 0.01 eV. The first transition at that point whose mean Kane energy is 1 eV or more lies 2.88 eV higher.", "The polarisations' onsets lie close together: their spread, from where one reaches 1 per μm to where all do, is 0.02 eV.", "Up to 10 eV, the mean ε₂, smoothed by 0.1 eV, has peaks of 5.7 at 2.9 eV, 4.3 at 4.7 eV, 4.6 at 5.6 eV and 6.6 at 8.7 eV.", "The mean index rises by 0.5350 from 656 to 486 nm, for an Abbe number of 3.1, which doesn't count, since the crystal absorbs at or near those wavelengths.", "Sunlight (AM1.5G) offers 6.9 mA/cm² above the band gap of 2.45 eV, of which a film 500 nm thick on a mirror, with no reflection at its front, absorbs 5.4 by direct transitions. With only the radiative loss of a perfect absorber with that gap, a film's efficiency would be 10.7%.", "Spin–orbit coupling, which is left out, narrows the band gap by 0.08 eV, and may move the onsets by as much.", "The remaining notes are on the crystal's structure and ground state.", "Its Ce comes out tetravalent, with no moment, which is doubtful in a compound without N, O, F or Cl: in our tests Ce was trivalent in all 30 such compounds that had a gap and a measured structure, though most of their formulas ask for that. So the real crystal, if it exists, may have moments on Ce, and then a narrower gap or none, whatever the method's usual error."]}, "run_times": {"this_property": ["HSE06 single point with band energies (12 atoms, 36 k-points, bands at 7 k-points): 72 s on 16 vCPUs (AMD EPYC).", "r²SCAN single point with independent-particle optics (12 atoms, 4×4×4 k-mesh, 121 bands, k·p interpolation between the k-points): 95 s on 4 vCPUs (Intel Xeon).", "r²SCAN single point with independent-particle optics (12 atoms, 4×4×4 k-mesh, 1 k-point for the optics, 45 empty bands): 37 s on 4 vCPUs (Intel Xeon).", "Together these used 28 vCPU-minutes."]}}